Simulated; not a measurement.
{"material": "amorphous SiO₂/largely crystalline HfO₂ with an oxide layer of 50% Pa and 50% Ta, at 3.6×10¹⁴ cations/cm²", "family": "thinner and thicker dipole layers between amorphous silica and largely crystalline hafnia", "design": {"dopant": "Ta", "codopant": "Pa", "share": 50, "cations": 4}, "added_cations_1e14_per_cm2": {"Pa": 1.81, "Ta": 1.81}, "method": "Learned potentials made this structure. NEP89 quenched the two films, and PET-MAD relaxed them, and then, with every mass set to 25 u, melted the middle of the stack at 5000 K, held it at 3200 K for 4.5 ps, cooled it to 1400 K in 9 ps and then to 100 K, and relaxed it. r²SCAN at 500 eV (PAW, Γ point, dipole correction) then relaxed it for up to 12 steps, towards 0.12 eV/Å. Atoms tagged 0 stayed where the potentials put them, and those tagged 2 moved as one body. The undoped stacks' and crystalline oxides' values were calculated beforehand in the DFT code, with the same PAW files. A threshold shift is the vacuum step of a blank, which is the same stack with a layer of HfO₂, less this stack's. The blank's layer has as many cations as this one. What HSE06 adds to the blank is taken from a blank with eight. No cell was tested for whether bonds still join the silica to the hafnia.", "check_against_measurements": "At this dose the method failed its check. With La, Al and Y, mean shifts from the blank were 0.165 V off, where predicting no shift gives 0.166, though the three came out in the measured order. From the stack with no layer, which wasn't the check's zero, they were 0.05 V off. The measured values were interpolated or scaled from other doses, and the other elements and quantities are unchecked at this one. No measured shift was compared for Pa. Measured with Ta alone, in other stacks: about +0.1 V from a cap of unknown dose (Sato et al., VLSI Symposium 2008).", "limits": "There is no silicon channel, gate metal or fixed charge, and the layer was put at the interface by hand. The potentials have no explicit long-range electrostatics. PET-MAD's energies favour large dipoles more than r²SCAN's do, so it probably exaggerates differences between layers. The slab's free faces can set its gap. The melt's height is fixed by an assumed volume for each oxide, which the added thickness mostly repeats.", "note": "This is one small glass. Its step scatters from glass to glass by 0.6 to 1.2 V, depending on the layer, so only the mean of many is a prediction. A state's shares are as the DFT code divides it among the atoms, and another division would give other shares.", "zero_of_the_shifts": "The blank only adds HfO₂ to HfO₂, which should shift nothing, yet its vacuum step lies 0.21 ± 0.05 V from that of the stack with no layer, for an unknown cause. So the zero of these shifts is unsure by about that much, and those from the blank were mostly more negative than the measured ones.", "threshold_shift_of_all_cells_V": {"mean": -0.216, "standard_error": 0.064, "cells": 125, "mean_from_the_stack_with_no_layer": -0.003}, "left_out_of_the_mean_because": "the gap was under 0.2 eV", "r2SCAN": {"vacuum_step_hafnia_less_silica_eV": -2.972, "slab_gap_eV": 0.056, "highest_filled_state_shares": {"O": 0.92, "Si": 0.06, "Hf": 0.0, "Ta": 0.0, "Pa": 0.02}, "lowest_empty_state_shares": {"O": 0.11, "Si": 0.0, "Hf": 0.0, "Ta": 0.0, "Pa": 0.88}, "threshold_shift_V": 0.725, "largest_force_left_eV_per_angstrom": 0.081, "dopants": {"Pa": {"effective_coordination_number": 5.02, "oxygen_bond_angstrom": 2.171, "share_of_its_oxygens_on_Si": 0.55, "share_of_its_oxygens_on_Hf": 0.45}, "Ta": {"effective_coordination_number": 5.83, "oxygen_bond_angstrom": 1.997, "share_of_its_oxygens_on_Si": 0.38, "share_of_its_oxygens_on_Hf": 0.62}}, "Si_O_Si_bridges": 42, "oxygens_on_one_Si": 13, "O_O_bonds": 0}, "structure_from_the_learned_potentials": {"cell_angstrom": [10.5, 10.5, 28.0], "elements": "O O O O Si Si O Si Si Si Si O O Si O O O O Si O O O Si O O O Si Si O Si Si Si Si O O O O Si O O O Si O Si O O O O Si O O O O O O Si Si O Si O O O O O Si O O O O Si O O Hf O O O O O O O O O O O O O O Hf O Hf O Hf O O Hf O O O O O Hf Hf O Hf O O O O O Hf O Hf Hf Hf O Hf O Hf O Hf O O O O O O Hf Hf Hf O Hf O O O Hf Hf Hf O O O O Hf Hf O O Ta O O Pa O Ta Pa O O O O O O", "tags": "11100110101111110100100100100100010101110111101110000011010011101010010111211112112221122211221212112121222222211222121212121112221211212112111211111111111111", "positions_angstrom": [[1.587, 3.784, 10.834], [8.329, 7.7, 17.186], [9.247, 3.016, 12.571], [1.158, 9.436, 7.213], [10.282, 9.322, 8.019], [7.806, 6.829, 11.714], [0.903, 8.367, 14.592], [3.871, 9.848, 6.527], [1.992, 2.227, 11.215], [7.702, 5.45, 6.478], [3.629, 0.319, 9.462], [3.969, 6.882, 10.82], [3.182, 2.45, 12.327], [8.139, 9.606, 13.442], [10.299, 2.012, 14.538], [8.009, 3.623, 10.289], [6.388, 6.367, 6.279], [0.457, 8.421, 11.948], [8.786, 3.986, 8.872], [4.925, 8.612, 6.357], [10.254, 4.479, 9.163], [4.45, 1.598, 8.848], [5.206, 7.167, 7.04], [8.643, 8.962, 14.869], [5.641, 7.363, 8.605], [8.546, 9.056, 5.439], [3.771, 6.658, 12.405], [4.771, 2.083, 7.335], [7.656, 3.997, 5.744], [1.155, 4.943, 9.78], [1.164, 9.407, 5.601], [3.706, 4.853, 7.935], [9.131, 0.048, 5.842], [4.808, 5.012, 9.17], [3.899, 6.18, 7.0], [7.979, 5.299, 12.398], [9.299, 10.493, 7.472], [10.483, 7.764, 10.551], [2.207, 6.7, 12.804], [3.254, 6.235, 15.444], [9.624, 7.906, 7.558], [10.021, 1.581, 12.995], [3.119, 7.889, 17.226], [7.913, 3.721, 11.917], [4.24, 10.022, 10.667], [0.422, 7.996, 5.193], [2.294, 1.226, 9.986], [6.458, 6.539, 10.896], [5.224, 6.448, 9.869], [3.931, 3.467, 7.104], [6.352, 2.299, 7.203], [4.395, 0.877, 6.292], [0.125, 0.099, 5.136], [2.744, 9.601, 5.342], [6.737, 2.81, 12.67], [0.902, 7.526, 13.204], [9.46, 7.758, 5.923], [9.249, 0.154, 12.83], [7.792, 2.586, 6.55], [8.871, 6.288, 5.703], [0.952, 6.488, 10.252], [5.061, 1.725, 14.451], [7.73, 8.242, 12.595], [8.246, 1.367, 5.56], [6.644, 1.774, 13.98], [8.867, 2.793, 7.761], [0.781, 1.536, 12.034], [2.251, 5.004, 8.634], [7.91, 5.144, 8.084], [4.248, 0.77, 15.722], [3.472, 9.816, 8.115], [0.014, 9.076, 9.588], [1.892, 2.337, 17.492], [5.884, 6.398, 15.273], [1.484, 9.464, 22.862], [2.954, 4.215, 17.292], [8.255, 0.678, 17.308], [5.666, 8.18, 16.917], [0.433, 9.441, 19.145], [6.727, 5.965, 22.864], [3.186, 9.448, 19.243], [5.777, 4.107, 16.924], [1.799, 7.713, 21.045], [9.542, 9.468, 22.812], [9.539, 5.973, 22.819], [7.48, 2.445, 15.2], [0.475, 2.456, 19.042], [5.58, 0.716, 22.433], [4.329, 4.223, 20.852], [8.171, 5.969, 21.342], [5.784, 9.569, 18.972], [4.561, 7.77, 18.738], [4.329, 0.716, 20.847], [7.055, 4.218, 21.049], [6.981, 5.861, 16.823], [7.054, 0.717, 21.048], [3.247, 6.048, 19.109], [4.285, 5.976, 22.81], [8.521, 5.94, 19.226], [10.125, 6.567, 13.604], [5.583, 4.217, 22.436], [4.611, 0.765, 18.805], [7.053, 7.718, 21.051], [4.557, 4.273, 18.623], [1.802, 0.716, 21.045], [9.581, 0.717, 20.858], [9.541, 2.467, 22.813], [6.728, 9.468, 22.864], [1.8, 4.22, 21.039], [2.917, 9.465, 21.328], [4.286, 9.468, 22.802], [9.775, 0.752, 18.759], [1.776, 9.491, 17.695], [0.337, 0.715, 22.44], [9.58, 4.22, 20.86], [5.579, 7.717, 22.437], [5.724, 6.065, 18.541], [0.337, 4.216, 22.44], [0.537, 5.868, 15.878], [0.334, 7.714, 22.443], [0.688, 0.647, 17.23], [1.483, 5.962, 22.863], [8.417, 9.384, 19.159], [1.484, 2.469, 22.856], [8.333, 4.193, 17.187], [5.723, 2.474, 18.843], [7.135, 2.499, 17.28], [2.92, 5.967, 21.331], [8.169, 9.467, 21.341], [4.286, 2.468, 22.801], [9.748, 4.183, 18.716], [6.728, 2.467, 22.86], [6.934, 0.177, 13.718], [3.243, 0.52, 17.306], [8.171, 2.467, 21.339], [9.717, 7.597, 18.786], [2.918, 2.469, 21.326], [5.622, 0.812, 16.81], [8.423, 2.472, 19.119], [9.582, 7.714, 20.858], [0.491, 5.879, 18.595], [2.062, 6.049, 17.197], [7.188, 9.467, 17.51], [4.329, 7.716, 20.849], [0.39, 8.041, 17.061], [4.464, 7.67, 15.295], [1.515, 4.081, 14.099], [4.262, 5.142, 12.819], [10.036, 4.119, 14.932], [3.017, 2.002, 15.559], [9.8, 7.463, 15.421], [3.513, 3.604, 14.012], [8.557, 5.932, 15.377], [3.198, 2.421, 19.132], [4.093, 9.721, 15.24], [9.004, 7.108, 10.667], [4.505, 7.722, 13.399], [0.334, 3.541, 16.848]]}, "structure_after_r2SCAN": {"cell_angstrom": [10.5, 10.5, 28.0], "elements": "O O O O Si Si O Si Si Si Si O O Si O O O O Si O O O Si O O O Si Si O Si Si Si Si O O O O Si O O O Si O Si O O O O Si O O O O O O Si Si O Si O O O O O Si O O O O Si O O Hf O O O O O O O O O O O O O O Hf O Hf O Hf O O Hf O O O O O Hf Hf O Hf O O O O O Hf O Hf Hf Hf O Hf O Hf O Hf O O O O O O Hf Hf Hf O Hf O O O Hf Hf Hf O O O O Hf Hf O O Ta O O Pa O Ta Pa O O O O O O", "tags": "11100110101111110100100100100100010101110111101110000011010011101010010111211112112221122211221212112121222222211222121212121112221211212112111211111111111111", "positions_angstrom": [[1.56, 3.73, 10.834], [8.464, 7.392, 17.065], [9.284, 2.909, 12.627], [1.158, 9.436, 7.213], [10.282, 9.322, 8.019], [7.876, 6.715, 11.656], [0.837, 8.419, 14.468], [3.871, 9.848, 6.527], [1.989, 2.165, 11.158], [7.702, 5.45, 6.478], [3.652, 0.296, 9.471], [4.024, 6.86, 10.773], [3.192, 2.392, 12.285], [8.185, 9.474, 13.431], [10.452, 1.993, 14.565], [8.063, 3.544, 10.287], [6.388, 6.367, 6.279], [0.453, 8.4, 11.884], [8.786, 3.986, 8.872], [4.925, 8.612, 6.357], [10.248, 4.491, 9.172], [4.45, 1.598, 8.848], [5.206, 7.167, 7.04], [8.513, 8.86, 14.943], [5.641, 7.363, 8.605], [8.546, 9.056, 5.439], [3.886, 6.586, 12.335], [4.771, 2.083, 7.335], [7.656, 3.997, 5.744], [1.164, 4.904, 9.777], [1.164, 9.407, 5.601], [3.706, 4.853, 7.935], [9.131, 0.048, 5.842], [4.832, 4.981, 9.149], [3.899, 6.18, 7.0], [8.059, 5.199, 12.37], [9.299, 10.493, 7.472], [10.509, 7.711, 10.49], [2.389, 6.862, 12.848], [3.455, 5.869, 15.286], [9.624, 7.906, 7.558], [10.107, 1.485, 13.052], [3.22, 7.541, 17.052], [7.98, 3.626, 11.898], [4.204, 10.056, 10.715], [0.422, 7.996, 5.193], [2.261, 1.217, 9.911], [6.509, 6.431, 10.87], [5.273, 6.406, 9.83], [3.931, 3.467, 7.104], [6.352, 2.299, 7.203], [4.395, 0.877, 6.292], [0.125, 0.099, 5.136], [2.744, 9.601, 5.342], [6.769, 2.711, 12.58], [0.982, 7.535, 13.104], [9.46, 7.758, 5.923], [9.362, 0.043, 12.992], [7.792, 2.586, 6.55], [8.871, 6.288, 5.703], [1.008, 6.438, 10.31], [5.146, 1.537, 14.313], [7.882, 8.094, 12.591], [8.246, 1.367, 5.56], [6.706, 1.587, 13.806], [8.867, 2.793, 7.761], [0.816, 1.449, 12.034], [2.251, 5.004, 8.634], [7.91, 5.144, 8.084], [4.383, 0.518, 15.547], [3.472, 9.816, 8.115], [0.018, 9.048, 9.581], [2.19, 2.096, 17.342], [6.065, 6.159, 15.324], [1.765, 9.192, 22.671], [3.462, 3.854, 17.073], [8.514, 0.401, 17.138], [5.737, 8.098, 16.749], [0.754, 9.211, 19.026], [7.008, 5.693, 22.673], [3.463, 9.179, 19.04], [6.189, 3.835, 16.855], [2.08, 7.441, 20.854], [9.823, 9.196, 22.621], [9.819, 5.701, 22.628], [7.603, 2.151, 15.025], [0.728, 2.212, 18.832], [5.86, 0.444, 22.242], [4.61, 3.951, 20.661], [8.452, 5.697, 21.152], [6.078, 9.308, 18.811], [4.762, 7.52, 18.533], [4.61, 0.444, 20.656], [7.335, 3.946, 20.858], [7.312, 5.539, 16.719], [7.334, 0.445, 20.857], [3.507, 5.71, 18.914], [4.566, 5.704, 22.619], [8.763, 5.629, 18.992], [10.318, 6.444, 13.519], [5.864, 3.945, 22.245], [4.898, 0.471, 18.614], [7.334, 7.445, 20.86], [4.912, 3.996, 18.488], [2.083, 0.444, 20.854], [9.862, 0.445, 20.667], [9.822, 2.195, 22.622], [7.009, 9.195, 22.674], [2.08, 3.948, 20.848], [3.198, 9.193, 21.138], [4.567, 9.196, 22.611], [10.035, 0.473, 18.567], [2.006, 9.239, 17.508], [0.617, 0.443, 22.248], [9.861, 3.948, 20.668], [5.859, 7.444, 22.246], [5.978, 5.857, 18.357], [0.618, 3.944, 22.249], [0.652, 5.89, 15.824], [0.615, 7.442, 22.252], [0.949, 0.424, 17.074], [1.764, 5.69, 22.672], [8.698, 9.14, 18.957], [1.764, 2.197, 22.665], [8.804, 3.836, 16.876], [6.02, 2.157, 18.68], [7.427, 2.188, 17.088], [3.2, 5.695, 21.14], [8.45, 9.195, 21.15], [4.567, 2.196, 22.61], [10.081, 3.947, 18.531], [7.008, 2.195, 22.669], [6.934, 0.006, 13.472], [3.485, 0.277, 17.146], [8.452, 2.195, 21.148], [9.948, 7.37, 18.614], [3.199, 2.196, 21.136], [5.83, 0.564, 16.597], [8.706, 2.243, 18.93], [9.862, 7.442, 20.668], [0.769, 5.753, 18.484], [2.302, 5.538, 17.042], [7.427, 9.199, 17.265], [4.609, 7.444, 20.658], [0.361, 8.092, 16.893], [4.618, 7.4, 15.206], [1.668, 4.026, 14.041], [4.23, 5.01, 12.678], [10.244, 4.112, 14.835], [3.13, 1.738, 15.388], [9.899, 7.38, 15.31], [3.668, 3.47, 13.933], [8.708, 5.74, 15.177], [3.466, 2.145, 18.98], [4.181, 9.464, 15.085], [9.046, 7.012, 10.596], [4.825, 7.471, 13.336], [0.945, 3.677, 16.806]]}, "run_times": ["melt and quench of 2 cells with the learned potential PET-MAD, 64 runs (158 atoms): 1,996 to 6,061 s each on 4 vCPUs (AMD EPYC, Intel Xeon).", "r²SCAN relaxation, 128 runs (158 atoms): 222 to 3,724 s each on 16 vCPUs (AMD EPYC, Intel Xeon).", "HSE06 single point, 4 runs (158 atoms): 370 to 707 s each on 16 vCPUs (AMD EPYC, Intel Xeon)."]}